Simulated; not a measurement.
{"material": "A free film of polar orthorhombic (Pca2₁) Hf0.5Zr0.5O2 with (100) faces, 6 layers of cations thick, at -1.5% biaxial strain, bare", "series": ["A free film of polar orthorhombic (Pca2₁) Hf0.5Zr0.5O2 with (100) faces, 6 layers of cations thick, bare. What changes is the strain.", "A free film of a compound in the phase polar orthorhombic (Pca2₁) with (100) faces, 6 layers of cations thick, at -1.5% biaxial strain, bare. What changes is the compound.", "A free film of Hf0.5Zr0.5O2 with faces that come from the fluorite cube's {100}, 6 layers of cations thick, at -1.5% biaxial strain, bare. What changes is the phase and its face."], "method": "Plane-wave PAW DFT in VASP 6.6.1, with static nuclei and a 600 eV cutoff, on a neutral periodic film of Zr6Hf6O24 with 14 Å of vacuum and a dipole correction. It was cut from the crystal's r²SCAN+rVV10 structure (indexed on a cell of 5.248, 5.039 and 5.061 Å at 90.0°, 90.2° and 90.0°), with a face of 4.963 × 4.986 Å at 90.0°. Hf and Zr fill alternate planes, which cross the film. Energies are on a 2×2 k-mesh that is shifted off Γ. Levels are on a 2×2 one with Γ, which can miss a band's edge, and so are HSE06's energies, as differences from r²SCAN+rVV10's. One-shot HSE06 is HSE06's energy and levels on r²SCAN+rVV10's orbitals, without self-consistency. There is no vibrational energy, substrate or electrode. The learned potential PET-MAD, with an electrostatic term of ours, relaxed 344 arrangements of a face on 1 cut between the layers of cations, with the inside held, and then 14 whole films. It also relaxed 18 starts made from the forms that like films take at another thickness or strain, in a smaller cell or in a like compound, or from its own with Hf and Zr exchanged. With steps from PET-MAD, r²SCAN+rVV10 relaxed 2 structures, and this is the lowest that keeps the phase. The others ended +0.05 eV from it. No larger cell was searched, and no other phase unless this film or a like one fell into it. Every atom was free, with no symmetry. The other functionals' values are single points on that structure and on its crystal's. By our own marks, a film keeps its phase if at most a twentieth of its middle layers' bonds break, as few are new, and as vectors they lie within 0.35 Å of the crystal's on average. A bond that moves by over 1.2 Å counts as broken.", "known_errors": ["r²SCAN+rVV10's bare surface energies, as means over Wulff shapes, against 17 measured on oxides, nearly all by calorimetry on powders: 28% off on average (our mark is 25%), and 7 are too large in size; the changes between them are 79% off (mark 50%), and 37 of 49 go the right way. This missed our marks. The measurements disagree too: monoclinic ZrO2 has 3.45 J/m² by its heat of solution (Radha et al., 2009), and 1.93 by that of adsorbing water (Drazin and Castro, 2015).", "r²SCAN+rVV10's shifts of the outer atoms, against 18 from diffraction on TiO2, Al2O3, MgO and ZnO: 64% off on average (our mark is 40%), and 12 are too large in size; 16 of 18 have the right sign. This missed our marks.", "The crystals' ionisation energies in HSE06, one-shot or self-consistent, against 9 from photoemission on oxides and GaN: 7% off on average (our mark is 10%), and 3 are too large in size; the changes between them are 71% off (mark 50%), and 24 of 27 go the right way. This missed our marks.", "A search with twice the effort, from another seed, found a lower form, by over 0.02 J/m², in 0 of 40 bare films that keep their phase. The largest gain was 0.00 J/m², or 0% of their mean surface energy.", "The records give the forms so found, but a film with no such start may have missed as much.", "In PBEsol, Quantum ESPRESSO's energies for each area differ from VASP's by 1.1% on average, in 82 of our bare films.", "On average over the 306 of our bare Hf0.5Zr0.5O2 films that had both, one-shot HSE06 differs from self-consistent HSE06 by 0.2% in the energy for each area, +0.05 eV (+0.6%) in the ionisation energy and +0.13 eV (+2.4%) in the gap."], "thickness_at_the_crystal's_density_nm": 1.59, "r²SCAN+rVV10_phase": "Of the 42 bonds that its middle has as cut, it has broken 0, and it has made 0 new. As vectors they lie 0.11 Å from the crystal's. The coordination there is 6.6. So it keeps its phase.", "energies": {"about": "The film's energy over that of its crystal under the same strain, for the area of its two faces, so it's their mean.", "surface_energy_J_per_m2": {"r²SCAN+rVV10": 1.905, "r²SCAN": 1.623, "PBEsol": 1.564, "LDA": 1.848, "one-shot HSE06": 1.464, "HSE06": 1.461, "spread_as_percent_of_the_main_value": 23}, "the_compound's_usual_phase": "monoclinic (P2₁/c)", "the_film's_energy_over_that_phase's_crystal_meV_per_cation": {"r²SCAN+rVV10": 549.3, "r²SCAN": 499.7, "PBEsol": 474.4, "LDA": 517.0, "one-shot HSE06": 464.8, "HSE06": 464.4}, "its_own_crystal's_part_of_that_meV_per_cation": {"r²SCAN+rVV10": 59.1, "r²SCAN": 82.1, "PBEsol": 71.8, "LDA": 41.3, "one-shot HSE06": 88.0, "HSE06": 88.5}}, "r²SCAN+rVV10_stress": {"about": "The film's stress beyond its crystal's, as the mean of its two faces. It's positive where a face would shrink, and x is along the cell's first axis.", "surface_stress_N_per_m": {"xx": 0.73, "yy": 0.46, "xy": -5.4}, "the_crystal's_own_GPa": {"xx": -6.33, "yy": -6.46, "xy": 0.02}}, "r²SCAN+rVV10_polarisation": {"the_crystal's_bound_charge_by_formal_charges": "0.04 e on each face of the cell (3 μC/cm²), positive on the top", "cations'_mean_shift_against_the_anions_along_x_y_and_the_normal_A": {"in_the_crystal": [0.0, -0.31, 0.014], "in_the_film's_middle": [0.006, -0.268, 0.006]}, "about_that_shift": "The film's is the crystal's, plus the mean change in each middle cation's offset from the centre of the 8 anions that are its nearest in the unstrained crystal.", "that_shift_in_the_middle_along_the_crystal's_as_percent_of_it": 86}, "levels_eV": {"the_top's_vacuum_over_the_bottom's": {"r²SCAN+rVV10": -0.2, "r²SCAN": -0.2, "PBEsol": -0.18, "LDA": -0.17, "HSE06": -0.19}, "about_the_edges": "Against the vacuum beside each face. The film's own edges are its last filled and first empty levels, wherever in the film they lie. The crystal's edges are those of the bulk, placed by the mean potential at the middle layers' cations, so they leave out surface states and confinement.", "the_film's_own_edges": {"r²SCAN+rVV10": {"top": {"ionisation_energy": 7.54, "electron_affinity": 3.56}, "bottom": {"ionisation_energy": 7.73, "electron_affinity": 3.75}, "gap": 3.98}, "one-shot HSE06": {"top": {"ionisation_energy": 8.31, "electron_affinity": 3.1}, "bottom": {"ionisation_energy": 8.51, "electron_affinity": 3.29}, "gap": 5.21}, "HSE06": {"top": {"ionisation_energy": 8.27, "electron_affinity": 3.16}, "bottom": {"ionisation_energy": 8.46, "electron_affinity": 3.36}, "gap": 5.11}}, "the_crystal's_edges": {"r²SCAN+rVV10": {"top": {"ionisation_energy": 7.89, "electron_affinity": 3.28}, "bottom": {"ionisation_energy": 8.09, "electron_affinity": 3.47}, "gap": 4.62}, "one-shot HSE06": {"top": {"ionisation_energy": 8.65, "electron_affinity": 2.8}, "bottom": {"ionisation_energy": 8.84, "electron_affinity": 3.0}, "gap": 5.85}, "HSE06": {"top": {"ionisation_energy": 8.65, "electron_affinity": 2.9}, "bottom": {"ionisation_energy": 8.85, "electron_affinity": 3.09}, "gap": 5.76}}}, "r²SCAN+rVV10_structure": {"about": "Coordinations are Hoppe's effective ones, with their weighted bond lengths. An anion's charge is Bader's, with its hydrogens'. A face's anions are those down to 1.2 Å under its outer layer of cations.", "space_group_within_0.05_A": "P1", "its_cut_leaves_two_like_faces": true, "the_crystal": {"coordination": 6.8, "bond_A": 2.129, "bader_charge_e": 2.66, "anions": ["4 O on 3 cations at 2.10 Å, -1.33 e", "4 O on 4 cations at 2.17 Å, -1.34 e"]}, "layers_of_cations_from_the_top": {"coordination": [4.9, 6.2, 6.6, 6.6, 6.2, 4.8], "bond_A": [2.042, 2.105, 2.119, 2.119, 2.106, 2.04], "bader_charge_e": [2.58, 2.66, 2.66, 2.66, 2.66, 2.59]}, "spacings_between_them_A": [2.685, 2.672, 2.664, 2.673, 2.696], "their_changes_from_the_crystal's_percent": [1.3, 0.8, 0.5, 0.8, 1.7], "each_face's_anions_and_any_foreign_ones_inside": {"top": ["2 O on 2 cations at 2.01 Å, -1.27 e", "1 O on 3 cations at 2.06 Å, -1.30 e", "1 O on 4 cations at 2.21 Å, -1.34 e"], "bottom": ["2 O on 2 cations at 2.01 Å, -1.27 e", "1 O on 3 cations at 2.06 Å, -1.30 e", "1 O on 4 cations at 2.21 Å, -1.34 e"]}, "cell_A": [[4.963, 0.0, 0.0], [0.0, 4.986, 0.0], [0.0, 0.0, 29.5]], "fractional_positions": {"O": "0.4980 0.9814 0.7622; 0.0152 0.5139 0.7555; 0.9574 0.0554 0.6991; 0.4819 0.4825 0.6911; 0.4750 0.9870 0.6734; 0.9507 0.5686 0.6616; 0.0655 0.0874 0.6096; 0.5383 0.4840 0.5965; 0.5412 0.9881 0.5852; 0.0719 0.5915 0.5692; 0.9372 0.0985 0.5199; 0.4648 0.4868 0.5049; 0.4648 0.9902 0.4955; 0.9318 0.5974 0.4786; 0.0673 0.0995 0.4295; 0.5398 0.4904 0.4152; 0.5381 0.9933 0.4040; 0.0702 0.5933 0.3888; 0.9499 0.0862 0.3378; 0.4785 0.4923 0.3269; 0.4764 0.9941 0.3090; 0.9567 0.5691 0.2992; 0.0013 0.0289 0.2436; 0.4955 0.4853 0.2378", "Hf": "0.2620 0.2315 0.7290; 0.7393 0.2342 0.6408; 0.2713 0.2356 0.5507; 0.7346 0.2397 0.4603; 0.2693 0.2454 0.3695; 0.7398 0.2577 0.2769", "Zr": "0.7443 0.7453 0.7243; 0.2660 0.7379 0.6305; 0.7379 0.7381 0.5395; 0.2681 0.7400 0.4492; 0.7417 0.7451 0.3588; 0.2574 0.7472 0.2686"}}, "run_times": ["a crystal's r²SCAN+rVV10 relaxation in VASP, with steps from PET-MAD, 2 runs (12 atoms): 255 to 281 s each on 16 vCPUs (AMD EPYC, Intel Xeon).", "a crystal's r²SCAN+rVV10 relaxation in VASP, with steps from PET-MAD (12 atoms): 608 s on 8 vCPUs (AMD EPYC).", "a search of the faces with the learned potential PET-MAD, 2 runs (36 atoms): 148 to 247 s each on 16 vCPUs (AMD EPYC).", "a film's r²SCAN+rVV10 relaxation in VASP, with steps from PET-MAD, 2 runs (36 atoms): 825 to 1,089 s each on 16 vCPUs (AMD EPYC).", "relaxations with the learned potential PET-MAD, 2 runs (36 atoms): 29 to 41 s each on 8 vCPUs (AMD EPYC, Intel Xeon).", "a film's single points in VASP, in r²SCAN+rVV10, r²SCAN, PBEsol and the LDA, with Bader's charges by critic2 (36 atoms): 475 s on 16 vCPUs (AMD EPYC).", "a film's one-shot HSE06 single point in VASP, after one in r²SCAN+rVV10 (36 atoms): 475 s on 16 vCPUs (AMD EPYC).", "a film's HSE06 single point in VASP, after one in r²SCAN+rVV10 (36 atoms): 2,186 s on 32 vCPUs (Intel Xeon).", "a crystal's single points in VASP, in r²SCAN+rVV10, r²SCAN, PBEsol and the LDA, with Bader's charges by critic2, 2 runs (12 atoms): 139 to 170 s each on 8 vCPUs (AMD EPYC).", "a crystal's one-shot HSE06 single point in VASP, after one in r²SCAN+rVV10, 4 runs (12 atoms): 130 to 210 s each on 8 vCPUs (AMD EPYC).", "a crystal's HSE06 single point in VASP, after one in r²SCAN+rVV10, 2 runs (12 atoms): 561 to 836 s each on 16 vCPUs (AMD EPYC).", "a crystal's single points in VASP, in r²SCAN+rVV10, r²SCAN, PBEsol and the LDA, with Bader's charges by critic2, 2 runs (12 atoms): 169 to 322 s each on 16 vCPUs (AMD EPYC).", "a crystal's HSE06 single point in VASP, after one in r²SCAN+rVV10, 2 runs (12 atoms): 929 to 1,161 s each on 32 vCPUs (AMD EPYC)."]}